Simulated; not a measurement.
{"formula": "Fe2CoNi8", "space_group": "C2/m", "property": "relaxed structure and formation energy", "method": {"name": "r²SCAN", "program": "dft", "known_error": "On magnetic metals in our tests, it missed measured formation enthalpies by 0.08 eV per atom and volumes by 2% on average. Its competing phases and elements may have used any of our builds. Put on one zero, their energies agreed within 0.13 meV per atom in nine of ten, but about one magnetic run in fifty ended in another state."}, "notes": ["A learned potential took the relaxation's first steps, and DFT finished it. No distortion of lower symmetry was looked for, except any that an order of spins or orbitals brings, so the crystal may be unstable against one.", "The hull is built from a list of measured and predicted phases of these elements, in the same method. Most of those were relaxed by a learned potential and then loosely by DFT, which in a few left the potential's cell as it was.", "In our tests the cohesive energies of 22 transition metals missed by 0.4 eV per atom on average, and a compound carries its elements' errors in proportion.", "The states at the Fermi level are averaged over about 0.1 eV.", "A label such as Ni1 counts that element's sites, in the structure's order.", "The formation energy is relative to ferromagnetic bcc Fe, ferromagnetic fcc Co (lower in r²SCAN than its usual form) and ferromagnetic fcc Ni.", "Our list of phases has no other structure of this formula, so none was compared.", "r²SCAN puts the magnetic metals Cr, Fe and Co too low in energy beside many of their compounds, so one that has been made can seem unstable, most of all where that element is among its competing phases. In our tests, the formation energies of CoSb, Co₂P, Zr₂Co, HfCo₂, FeGe, FeSi and Cr₃Si lay about 0.1 to 0.2 eV per atom above measured ones, but those of Pt's alloys with Cr or Fe (CrPt₃, FePt, FePt₃ and Fe₃Pt) lay about as far below.", "r²SCAN can give a metal moments that are too large, or that the real one lacks, and can choose the wrong order."], "values": {"formation_energy_eV_per_atom": -0.066, "energy_above_hull_meV_per_atom": 33, "cohesive_energy_eV_per_atom": 4.73, "band_gap_eV": 0.0, "states_at_fermi_level_per_eV_per_atom": 0.8, "unenhanced_sommerfeld_coefficient_mJ_per_K2_per_mol_of_atoms": 1.9, "density_g_per_cm3": 8.98, "volume_Å3_per_atom": 10.76, "magnetic_order": "ferromagnetic", "kind_of_order_is_decided_in_this_method": true, "net_moment_μB_per_formula_unit": 13.17, "dimensions_of_bonding": 3, "is_polar": false, "nearest_neighbours_Å": {"Ni–Ni": 2.46, "Fe–Co": 2.47}, "neighbours": {"Fe": "2 Co at 2.47 Å and 10 Ni (7 at 2.48 and 3 at 2.49 Å) [cuboctahedron]", "Co": "4 Fe at 2.47 Å and 8 Ni (2 at 2.47, 4 at 2.48 and 2 at 2.49 Å) [cuboctahedron]", "Ni1": "9 Ni at 2.46 to 2.49 Å, 1 Co at 2.47 Å and 2 Fe at 2.48 Å [cuboctahedron]", "Ni2": "8 Ni at 2.46 to 2.50 Å, 3 Fe (1 at 2.48 and 2 at 2.49 Å) and 1 Co at 2.49 Å [cuboctahedron]", "Ni3": "9 Ni at 2.47 to 2.50 Å and 3 Fe (2 at 2.48 and 1 at 2.49 Å) [cuboctahedron]", "Ni4": "8 Ni (2 at 2.46, 2 at 2.47 and 4 at 2.48 Å), 2 Fe at 2.48 Å and 2 Co at 2.48 Å [cuboctahedron]"}, "shortest_distances_of_other_pairs_Å": {"Fe–Fe": 3.48, "Co–Co": 3.5}, "lowest_mixture_of_other_formulas": [{"formula": "FeNi3", "space_group": "Pm-3m", "share_of_atoms": 0.654, "formation_energy_eV_per_atom": -0.13, "structure_is_from": "the Materials Project"}, {"formula": "CoNi", "space_group": "Pmma", "share_of_atoms": 0.182, "formation_energy_eV_per_atom": -0.024, "structure_is_from": "our own calculations"}, {"formula": "FeNi8", "space_group": "I4/mmm", "share_of_atoms": 0.164, "formation_energy_eV_per_atom": -0.06, "structure_is_from": "Alexandria"}], "energy_above_that_mixture_meV_per_atom": 33}, "structure": {"cell": {"a": 12.636, "b": 3.495, "c": 5.56, "beta": 105.43}, "sites": [["Fe", "4i", 0.3644, 0, 0.819], ["Co", "2a", 0, 0, 0], ["Ni", "4i", 0.0898, 0, 0.4533], ["Ni", "4i", 0.1816, 0, 0.9059], ["Ni", "4i", 0.2723, 0, 0.3637], ["Ni", "4i", 0.4541, 0, 0.2727]], "relaxed_in": "r²SCAN", "before_relaxation": {"source": "a calculated one from the Alexandria database", "space_group": "C2/m", "cell": {"a": 12.731, "b": 3.527, "c": 5.608, "beta": 105.51}, "sites": [["Fe", "4i", 0.364, 0, 0.8188], ["Co", "2a", 0, 0, 0], ["Ni", "4i", 0.0896, 0, 0.452], ["Ni", "4i", 0.181, 0, 0.9063], ["Ni", "4i", 0.2722, 0, 0.3647], ["Ni", "4i", 0.4545, 0, 0.2701]]}}, "notes_on_the_results": {"notes": ["The relaxed crystal is itself among the listed phases, one from Alexandria."]}, "run_times": {"relaxation_and_ground_state": ["The learned potential PET-OMat, first guess at the structure, which DFT may not use (11 atoms): 9 s on 4 vCPUs (AMD EPYC).", "r²SCAN single point, 2 runs (11 atoms): 14 s (80 k-points, spin-polarised) and 22 s (432 k-points, light settings) on 4 vCPUs (AMD EPYC).", "r²SCAN single point, 20 runs (spin-polarised): from 11 s (11 atoms, 432 k-points, light settings) to 2.6 min (22 atoms, 216 k-points, light settings) on 16 vCPUs (AMD EPYC), summing to 16 min.", "r²SCAN relaxation, 4 runs (spin-polarised): from 29 s (22 atoms, 168 k-points, 5 steps) to 1.8 min (22 atoms, 175 k-points, 7 steps) on 16 vCPUs (AMD EPYC), summing to 3.5 min.", "r²SCAN single point (11 atoms, 432 k-points, spin-polarised, light settings): 44 s on 16 vCPUs (AMD EPYC).", "r²SCAN single point with band energies, 2 runs (11 atoms, 800 k-points, bands at 241 k-points, spin-polarised): 42 to 53 s each on 16 vCPUs (AMD EPYC).", "Together these used 5.8 vCPU-hours."]}}